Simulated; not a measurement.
{"formula": "La2Y3Sn4", "space_group": "P2_1/c", "property": "relaxed structure and formation energy", "method": {"name": "r²SCAN", "program": "dft", "known_error": "On alloys and other crystals with few anions or none in our tests, it missed measured formation enthalpies by 0.05 eV per atom and volumes by 1.5% on average. Its competing phases and elements may have used any of our builds. Put on one zero, their energies agreed within 0.13 meV per atom in nine of ten, but about one magnetic run in fifty ended in another state."}, "notes": ["A learned potential took the relaxation's first steps, and DFT finished it. No distortion of lower symmetry was looked for, except any that an order of spins or orbitals brings, so the crystal may be unstable against one.", "The values with spin–orbit coupling rest on a further run, with no atom moved. All the others leave it out.", "The hull is built from a list of measured and predicted phases of these elements, in the same method. Most of those were relaxed by a learned potential and then loosely by DFT, which in a few left the potential's cell as it was.", "In our tests the cohesive energies of 22 transition metals missed by 0.4 eV per atom on average, and a compound carries its elements' errors in proportion.", "The states at the Fermi level are averaged over about 0.1 eV.", "A label such as Y1 counts that element's sites, in the structure's order.", "The formation energy is relative to double hcp La, hcp Y (ferromagnetic in r²SCAN, unlike the real metal; the moments lower that metal by about 40 meV per Y atom) and grey Sn.", "Our list of phases has no other structure of this formula, so none was compared.", "r²SCAN puts grey tin, the reference for Sn, about 0.1 eV per atom too far below white tin, the metal (against the real difference in Mehl et al., arXiv:2010.07168). So a metal's formation energy can be about 0.1 eV too high for each Sn atom, as our fit to measured intermetallics also finds, with a wide scatter. That changes its energy above the hull only where elemental Sn is a competing phase."], "structure": {"cell": {"a": 8.456, "b": 8.399, "c": 8.186, "beta": 111.02}, "sites": [["La", "4e", 0.3064, 0.1795, 0.4384], ["Y", "2a", 0, 0, 0], ["Y", "4e", 0.2541, 0.6631, 0.261], ["Sn", "4e", 0.006, 0.1345, 0.6355], ["Sn", "4e", 0.414, 0.5413, 0.6613]], "relaxed_in": "r²SCAN", "before_relaxation": {"source": "a calculated one from the Alexandria database", "space_group": "P2_1/c", "cell": {"a": 8.403, "b": 8.411, "c": 8.139, "beta": 110.1}, "sites": [["La", "4e", 0.3078, 0.1767, 0.4361], ["Y", "2a", 0, 0, 0], ["Y", "4e", 0.2518, 0.6677, 0.2555], ["Sn", "4e", 0.0093, 0.134, 0.637], ["Sn", "4e", 0.417, 0.54, 0.6532]]}}, "values": {"formation_energy_eV_per_atom": -0.958, "energy_above_hull_meV_per_atom": 0, "cohesive_energy_eV_per_atom": 4.65, "band_gap_eV": 0.0, "states_at_fermi_level_per_eV_per_atom": 0.52, "unenhanced_sommerfeld_coefficient_mJ_per_K2_per_mol_of_atoms": 1.23, "density_g_per_cm3": 6.24, "volume_Å3_per_atom": 30.15, "magnetic_order": "none", "formation_energy_with_spin_orbit_eV_per_atom": -0.961, "band_gap_with_spin_orbit_eV": 0.0, "states_at_fermi_level_with_spin_orbit_per_eV_per_atom": 0.52, "dimensions_of_bonding": 3, "is_polar": false, "nearest_neighbours_Å": {"Y–Sn": 3.07, "La–Sn": 3.24}, "neighbours": {"La": "7 Sn at 3.24 to 3.63 Å and 3 Y (1 at 3.88, 1 at 3.89 and 1 at 3.90 Å)", "Y1": "6 Sn (2 at 3.21, 2 at 3.26 and 2 at 3.29 Å), 4 Y (2 at 3.65 and 2 at 3.73 Å) and 4 La (2 at 3.89 and 2 at 3.90 Å)", "Y2": "6 Sn at 3.07 to 3.23 Å, 2 Y at 3.65 and 3.73 Å and 1 La at 3.88 Å", "Sn1": "5 Y at 3.13 to 3.26 Å, 1 Sn at 3.14 Å and 3 La (1 at 3.24, 1 at 3.48 and 1 at 3.63 Å)", "Sn2": "4 Y at 3.07 to 3.29 Å, 4 La at 3.30 to 3.62 Å and 1 Sn at 3.51 Å"}, "lowest_mixture_of_other_formulas": [{"formula": "LaY9Sn8", "space_group": "P2_1", "share_of_atoms": 0.667, "formation_energy_eV_per_atom": -0.904, "structure_is_by_analogy": true}, {"formula": "La5Sn4", "space_group": "Pnma", "share_of_atoms": 0.333, "formation_energy_eV_per_atom": -0.928, "structure_is_from": "the Materials Project"}], "energy_above_that_mixture_meV_per_atom": -45}, "notes_on_the_results": {"notes": ["The relaxed crystal is itself among the listed phases, one from Alexandria.", "No lower state came from starting with parallel spins."]}, "run_times": {"relaxation_and_ground_state": ["The learned potential PET-MAD, first guess at the structure, which DFT may not use (18 atoms): 10 s on 4 vCPUs (Intel Xeon).", "r²SCAN single point, 5 runs (18 atoms): from 6 s (72 k-points, light settings) to 30 s (72 k-points, spin-polarised, light settings) on 16 vCPUs, summing to 82 s.", "r²SCAN relaxation (18 atoms, 72 k-points, 7 steps): 26 s on 16 vCPUs (AMD EPYC).", "r²SCAN single point with band energies (18 atoms, 90 k-points, bands at 161 k-points): 37 s on 16 vCPUs (AMD EPYC).", "r²SCAN single point with density of states (18 atoms, 36 k-points, 288-point k-mesh for the density of states): 16 s on 16 vCPUs (AMD EPYC).", "r²SCAN+SOC single point with density of states (18 atoms, 36 k-points, 288-point k-mesh for the density of states): 45 s on 16 vCPUs (AMD EPYC).", "Together these used 56 vCPU-minutes."]}}